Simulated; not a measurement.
{"film": "amorphous In–Zn oxide (In:Zn = 1:5)", "defect": "two H in an oxygen vacancy", "method": "Plane-wave PAW DFT in VASP 6.6.1, with the potentials In_d, Ga_d_GW, Zn, O and H, at 450 eV, in a periodic amorphous cell of about 72 metal atoms, made self-consistent at the one k-point (¼, ¼, ¼). Each run begins with a rough one in PBEsol, which in a charged cell gives a BRMIX warning, as it starts from neutral atoms. Every run is a single point at a structure that r²SCAN relaxed in our DFT code, in a cell that a learned potential had quenched. A defect's structure is a minimum from a search about one site. It needn't be the lowest there, nor its charge the stable one. The cell has one defect for about 100 O, and a uniform background cancels any charge. Its O are matched to the perfect film's by the least movement, which also names any vacant site, and a distance from the defect is from the nearest of that site and its H. r²SCAN and LAK are meta-GGAs, and HSE06 is a screened hybrid. A shift is a core electron's binding energy, as XPS sees it, less its element's mean in the perfect cell. An initial-state shift has no hole, and is that of the depth of r²SCAN's 1s level, for the metals too. A shift with the hole comes from the cost in total energy of taking an electron from one atom's O 1s, In 3d, Ga 2p or Zn 2p shell and out of the cell, while the valence electrons relax, without spin, and the atoms and the other core electrons are held. That cost less the 1s level's depth is set against its mean over eight O, or two atoms of that metal, drawn at random from the perfect cell, and the difference is added to the initial-state shift. A defect's cell is aligned with the perfect one on the levels of the half of the atoms that lie furthest from the defect. The atoms described are any hydroxyl's O, the nearest metal to any H on metal and, where electrons are trapped, the nearby metal or pair of metals whose spheres gain most s electrons in r²SCAN. Beside an H, those must also match the metals that hold the electrons in our DFT code. If that leaves no O or no metal, the most changed one is added, which is that within 4 Å whose 1s level the defect moves most, up or down. In, Ga and Zn count as bonded to O within 2.65, 2.35 and 2.5 Å, and to H within 2.45, 2.2 and 2.25, and H to O within 1.3.", "film's_making": "The film is modelled by 6 cubic, periodic and stoichiometric cells of 150 atoms, with no surface and no hydrogen of their own. A learned potential cooled each from a melt, at 30 K/ps from 1,900 to 700 K, at no pressure. Most compositions were cooled more slowly, but those like this one then tend to crystallise. 2 more of this film's cells were dropped for beginning to crystallise. r²SCAN relaxed the cells to zero pressure, though a cube keeps a shear stress of about 1 GPa, and aged them: it put a vacancy (neutral, and +2) or a proton at each O, or a hydride beside each metal atom, relaxed, undid that and relaxed again, and kept any form that was over 0.04 eV lower with no O–O or metal–metal bond. A wider search can still find lower ones. A sputtered or ALD film isn't made so, and its structure may differ.", "known_errors": "An initial-state shift can have the wrong sign beside a defect: in our first 450 or so defects, r²SCAN's hole added 0.4 to 1.0 eV at a hydroxyl, and took 0.3 to 1.0 eV from a metal with trapped electrons, 0.2 ± 0.1 from a hydride's metal and 0.1 ± 0.2 from an O beside a vacancy. Beside a charged defect that was alone, with no free carriers, the shifts would be roughly 0.2 eV higher for each positive charge and lower for each negative one, which can be 100% of them, and that isn't added. The few drawn atoms leave the zero of the shifts with a hole unsure by about 0.04 eV, or 8% of a shift of 0.5 eV. In five defects' cells, a cutoff of 600 eV or four k-points moved r²SCAN's shifts by at most 0.01 eV, or 2% of their mean size. Between gases, such shifts were within about 5% of those of PySCF with all electrons, though each metal had only two or three gases. No larger cell was tried, and no second code has repeated a film.", "lab_check": "Against hydroxyls' measured O 1s shifts in eight crystalline hydroxides and oxyhydroxides, r²SCAN's were 14% (0.16 eV) off on average, mostly too small, which passes our bar of 25%. LAK's and HSE06's were 12% off. In amorphous InGaZnO₄, ZnGa₂O₄ and ZnAl₂O₄, seven separations of O 1s from a metal's line, less the same in that metal's own oxide, were 92% (0.23 eV) off in r²SCAN, which misses that bar, though the sources themselves scatter by 0.1 to 0.3 eV. The shifts of metal–metal bonds in GaSe and InSe had the right sign and were 33% too small, but are too few for a test. No shift at a vacancy or a hydride was checked.", "series": "XPS shifts: pairs of H in oxygen vacancies in amorphous In–Zn oxide (In:Zn = 1:5)", "cell": {"name": "cell 5, site 147", "atoms_with_no_defect": "In12 Zn60 O78", "side_Å": 12.18, "film's_density_g/cm³": 5.92}, "charge": "0", "hydrogen_is": "two H on metals", "metals_about_the_vacant_site_in_the_perfect_film": "In2Zn2", "atoms_within_4_Å_of_the_defect_or_described_below,_by_their_numbers_in_this_cell,_xyz_in_Å": "the vacant site: -1.99 -0.22 -1.50; H 149: 0.00 0.00 0.00; H 150: -2.04 -0.49 -1.74; Zn 26: 1.50 0.22 0.50; Zn 57: -2.42 0.03 -3.29; In 3: -0.33 -1.63 -0.96; O 120: -1.68 -1.60 0.73; In 11: -3.59 -1.08 0.15; O 85: -0.20 2.20 -1.11; Zn 65: -1.44 -0.20 2.09; O 123: 1.15 -0.81 -2.29; Zn 70: -2.13 2.47 -1.53; Zn 38: 0.02 2.60 0.81; O 121: 1.65 -0.69 2.14; O 82: -0.91 1.65 2.14; O 80: 2.57 1.14 -0.76; O 112: -2.46 1.97 -3.36; O 86: -1.10 -0.77 -4.50; O 141: -0.87 -3.11 -2.37; O 77: -4.41 -0.20 -3.48; O 91: -3.97 -2.73 -1.22; In 0: 1.22 1.44 -2.40; O 105: -4.94 0.34 -0.44; O 78: 0.81 -3.08 0.25; Zn 43: -4.67 -2.05 -3.02; Zn 40: 0.58 -2.50 2.12; Zn 24: -1.41 -2.71 -4.41; Zn 39: -5.30 0.99 -2.22; O 146: -3.02 2.85 0.12; In 1: -2.57 -4.15 -1.87; O 99: -3.37 -3.03 -4.25; O 143: -3.47 0.18 2.06; Zn 62: 0.89 -0.84 -4.32; O 118: 1.87 3.24 1.26", "atoms": [{"line": "O 1s of atom 146", "is": "the most changed O within 4 Å", "neighbours_(and_how_many_O_each_metal_has)": "Zn at 1.91 Å (4 O), Zn at 1.98 Å (5 O), Zn at 2.05 Å (5 O), In at 2.21 Å (6 O)", "from_the_defect_Å": 3.62, "in_the_perfect_film": "Zn at 2.01 Å (4 O), Zn at 2.03 Å (4 O), Zn at 2.04 Å (4 O), Zn at 2.27 Å (5 O), In at 2.31 Å (6 O)", "moved_from_there_Å": 0.23, "initial-state_shift_in_r²SCAN_eV": -0.47, "of_which_the_change_from_the_perfect_film_eV": -0.48, "shift_with_the_hole_eV": {"r²SCAN": -0.42, "LAK": -0.43, "HSE06": -0.47}}, {"line": "Zn 2p of atom 26", "is": "the nearest metal to an H on metal", "neighbours": "O at 1.89 and 1.89 Å; H at 1.60 Å; nearest metal Zn at 2.81 Å", "from_the_defect_Å": 1.6, "in_the_perfect_film": "O at 1.99, 2.00, 2.04 and 2.11 Å; nearest metal Zn at 2.66 Å", "moved_from_there_Å": 1.13, "initial-state_shift_in_r²SCAN_eV": 1.47, "of_which_the_change_from_the_perfect_film_eV": 0.99, "shift_with_the_hole_eV": {"r²SCAN": 0.96, "LAK": 0.96, "HSE06": 0.99}}, {"line": "Zn 2p of atom 57", "is": "the nearest metal to an H on metal", "neighbours": "O at 1.95, 1.95 and 2.02 Å; H at 1.68 Å; nearest metal Zn at 3.02 Å", "from_the_defect_Å": 1.68, "in_the_perfect_film": "O at 1.93, 1.97, 2.00 and 2.01 Å; nearest metal Zn at 2.77 Å", "moved_from_there_Å": 0.17, "initial-state_shift_in_r²SCAN_eV": 0.4, "of_which_the_change_from_the_perfect_film_eV": 0.59, "shift_with_the_hole_eV": {"r²SCAN": 0.1, "LAK": 0.08, "HSE06": 0.1}}], "other_atoms_within_4_Å": {"columns": "the atom (and its neighbours), its distance from the defect in Å, its initial-state shift in r²SCAN, and the change in that from the perfect film, in eV", "rows": ["In 3 (4 O and 2 H, was 5 O) 1.92 0.32 0.12", "O 120 (In2Zn, was In2Zn2) 2.43 -0.03 -0.10", "In 11 (5 O, was 6 O) 2.45 0.22 -0.01", "O 85 (In2Zn2) 2.47 -0.12 0.06", "Zn 65 (4 O) 2.54 0.13 0.17", "O 123 (In2Zn2) 2.68 0.01 -0.15", "Zn 70 (4 O) 2.69 -0.03 -0.02", "Zn 38 (4 O) 2.72 -0.12 -0.21", "O 121 (Zn4) 2.79 0.50 0.42", "O 82 (Zn4) 2.85 -0.30 -0.46", "O 80 (InZn3) 2.91 0.34 0.33", "O 112 (InZn3) 2.92 0.00 0.22", "O 86 (Zn4) 2.93 0.02 -0.01", "O 141 (In3Zn) 2.94 0.41 0.08", "O 77 (Zn4) 2.96 0.36 0.04", "O 91 (In2Zn2) 3.00 0.63 -0.03", "In 0 (5 O) 3.05 0.37 0.11", "O 105 (In2Zn) 3.19 -0.28 0.19", "O 78 (InZn3) 3.20 0.35 0.24", "Zn 43 (4 O) 3.31 0.24 0.02", "Zn 40 (4 O, was 5 O) 3.32 0.55 0.27", "Zn 24 (4 O) 3.53 -0.08 0.07", "Zn 39 (4 O) 3.60 -0.16 0.02", "In 1 (4 O) 3.70 0.56 0.05", "O 99 (Zn4) 3.81 -0.01 0.02", "O 143 (In2Zn3) 3.88 0.10 -0.21", "Zn 62 (5 O) 3.92 -0.29 -0.02", "O 118 (Zn4) 3.94 -0.08 0.28"]}, "initial-state_shifts_in_r²SCAN_of_the_cell's_77_O": {"mean_change_from_the_perfect_film_of_the_17_within_4_Å_eV": 0.03, "greatest_eV": {"here": 0.94, "at_the_same_sites_in_the_perfect_film": 0.9}, "number_over_+0.8_eV": {"here": 1, "at_the_same_sites_in_the_perfect_film": 1}}, "mean_seconds_for_one_hole_on_16_vCPUs,_with_the_last_two_starting_from_r²SCAN's_orbitals": {"the start in PBEsol": 180, "r²SCAN": 266, "LAK": 299, "HSE06": 1940}, "run_times": ["r²SCAN ground state, with core levels and field gradients, in VASP, 2 runs (150 to 151 atoms): 343 to 380 s each on 16 vCPUs (Intel Xeon).", "single points with a core hole in r²SCAN, then LAK, then HSE06, in VASP, 3 runs (151 atoms): 2,186 to 3,337 s each on 16 vCPUs (AMD EPYC, Intel Xeon).", "LAK ground state, with core levels and field gradients, in VASP (151 atoms): 372 s on 16 vCPUs (Intel Xeon).", "HSE06 ground state, with core levels and field gradients, in VASP (151 atoms): 2,337 s on 16 vCPUs (AMD EPYC)."]}